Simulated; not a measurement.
{"formula": "Co2Pd", "space_group": "P-3m1", "property": "magnetocrystalline anisotropy and orbital moments", "method": {"name": "r²SCAN with spin–orbit coupling, in the projected form, by second variation, summed by tetrahedra", "program": "dft", "known_error": "On 20 ferromagnetic metals in our tests, given their measured structures and orders, it had the measured easy direction for 16 and the anisotropy constant within a factor of two for 10, but another order can reverse its sign. r²SCAN has no unique form for spins that can tilt. On 60 random magnets with small cells, in the DFT code but with smearing, older PAW data and coarser k-meshes, the spin–orbit part in its multicollinear form, which we trust less, differed from the projected form's by a median of 21%, and had the other sign for 6. In the projected form, second variation came within 10% of self-consistent runs for 56 of the 58 of those that had both."}, "notes": ["The anisotropy field is 2K/M, the magnetic hardness is √(K/μ₀M²), and the bound on the energy product is for a coercivity as large as that field.", "The anisotropy is for 0 K, and includes the dipolar energy. We haven't tested the orbital moments against measurements.", "The remaining notes are on the crystal's structure and ground state.", "r²SCAN puts the magnetic metals Cr, Fe and Co too low in energy beside many of their compounds, so one that has been made can seem unstable, most of all where that element is among its competing phases.", "r²SCAN can give a metal moments that are too large, or that the real one lacks, and can choose the wrong order."], "caution": "The crystal's structure or ground state is in some doubt; see the notes after the results.", "structure": {"cell": {"a": 2.613, "c": 6.252}, "sites": [["Co", "2d", "1/3", "2/3", 0.3495], ["Pd", "1a", 0, 0, 0]], "relaxed_in": "r²SCAN", "starting_structure": "a calculated one from the Materials Project"}, "values": {"anisotropy_constant_MJ_per_m3": 0.27, "anisotropy_energy_meV_per_magnetic_atom": 0.031, "easy_axis": "c", "direction_is_clear_of_the_k_point_error": true, "anisotropy_field_T": 0.53, "magnetic_hardness_parameter": 0.45, "bound_on_the_energy_product_kJ_per_m3": 318, "spin_magnetisation_T": 1.28, "orbital_moments_μB": {"spins along c": {"Co": 0.096, "Pd": 0.022}, "spins along a": {"Co": 0.086, "Pd": 0.029}}}, "ground_state": {"method": "r²SCAN", "program": "dft", "energy_above_hull_meV_per_atom": 107, "magnetic_order": "ferromagnetic"}, "notes_on_the_results": {"notes": ["Spin–orbit coupling is added to the collinear state by second variation. In r²SCAN the spin moments within atomic spheres are Co 2.04, Pd 0.26 μB.", "The easy axis is c. Spins at right angles to it, along a, cost 0.0312 meV per magnetic atom more, so K = 0.271 MJ/m³, to within about 0.020 from the k-points and how they are summed.", "In meV per magnetic atom, the energy along a less that along c is made of +0.050 from spin–orbit coupling in second variation with smearing, +0.005 from removing the smearing and −0.023 from the dipolar fields between the atoms (without a sample's shape). Half the change in each element's spin–orbit energy is Co +0.087, Pd −0.033. That splits what two elements cause together equally between them, and would add up to the first part if second order were exact.", "Orbital moments are means over a site's atoms, projected on orthogonalised (Löwdin) atomic orbitals, in second variation, and positive where parallel to the atom's spin.", "The dipolar part is summed over the spin density of the run without spin–orbit coupling. It leaves out each atom's field on itself, taking an atom to be all the points that lie nearest to it. With touching spheres as the atoms, it would be −0.022 meV per magnetic atom, in place of −0.023.", "In its projected form, r²SCAN sees the spin density only along the direction that is being tested, so a tilt of the spins away from that direction has no exchange field.", "The finest k-mesh has 30,375 points. The directions' energies are summed on it by tetrahedra, which have no smearing but converge more slowly with the k-mesh. The density, the spin and orbital moments and the elements' shares have a Gaussian smearing of 0.1 eV. The PAW data and the cutoff, of 561 eV, are the defaults of the DFT code.", "The remaining notes are on the crystal's structure and ground state.", "Another structure of this formula, one from Alexandria in space group I4/mmm, lies 42 meV per atom below the crystal."]}, "run_times": {"this_property": ["r²SCAN single point (3 atoms, 1,125 k-points, spin-polarised): 11 s on 4 vCPUs (Intel Xeon).", "NumPy and SciPy, dipolar sum over the spin density: 1 s on 4 vCPUs (Intel Xeon).", "r²SCAN single point with force-theorem magnetic anisotropy, continued from the converged state, 2 runs (3 atoms, 1,125 k-points, spin-polarised): 72 s (9,000-point k-mesh for the non-self-consistent bands) and 3.7 min (30,375-point k-mesh for the non-self-consistent bands) on 4 vCPUs (Intel Xeon).", "Together these used 20 vCPU-minutes."]}}